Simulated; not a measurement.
{"formula": "C12H8CuN4S2", "space_group": "C2/c", "property": "magnetic ground state among collinear orders", "method": {"name": "r²SCAN+rVV10", "program": "dft", "known_error": "On insulators without a U in our tests, it told rightly whether a magnet has a net moment or is an antiferromagnet in 124 of 135, missed measured ordered moments by 0.4 μB on average, and gave an order to 9 of 22 that really have none. Its competing phases and elements may have used any of our builds. Put on one zero, their energies agreed within 0.13 meV per atom in nine of ten, but about one magnetic run in fifty ended in another state."}, "notes": ["The moments are spins alone, and a site's is that within a sphere whose radius is about 0.4 of its atom's shortest bond.", "A label such as N1 counts that element's sites, in the structure's order.", "Without a U, the gap in r²SCAN+rVV10 of a compound with moments on an open d shell can be several times too narrow."], "caution": "Some of these results are doubtful; see the notes after them.", "values": {"magnetic_order": "ferromagnetic", "kind_of_order_is_decided_in_this_method": false, "net_moment_μB_per_formula_unit": 1.0, "magnetisation_T": 0.038, "site_moments_μB": {"Cu": 0.67, "N1": 0.03, "N2": 0.07}, "list_of_orders": [{"order": "spins opposed in none of the Cu–Cu pairs at 6.02 Å and all at 7.72 Å", "energy_meV_per_magnetic_atom": 0.0}, {"order": "spins opposed in none of the Cu–Cu pairs at 6.02 Å and half at 7.72 Å", "energy_meV_per_magnetic_atom": 0.0}, {"order": "parallel spins", "energy_meV_per_magnetic_atom": 0}, {"order": "spins opposed in half of the Cu–Cu pairs at 6.02 Å and all at 7.72 Å", "energy_meV_per_magnetic_atom": 0.0}, {"order": "spins opposed in all of the Cu–Cu pairs at 6.02 Å and half at 7.72 Å", "energy_meV_per_magnetic_atom": 0.1}]}, "structure": {"cell": {"a": 7.904, "b": 15.323, "c": 10.249, "beta": 93.5}, "sites": [["Cu", "4e", 0, 0.1033, 0.25], ["C", "8f", 0.0863, 0.2821, 0.2798], ["C", "8f", 0.0895, 0.2334, 0.6131], ["C", "8f", 0.1582, 0.1508, 0.6337], ["C", "8f", 0.1777, 0.3572, 0.3124], ["C", "8f", 0.1954, 0.0272, 0.9325], ["C", "8f", 0.1883, 0.3057, 0.646], ["N", "8f", 0.1325, 0.0201, 0.3533], ["N", "8f", 0.1532, 0.2021, 0.3021], ["H", "8f", 0.0386, 0.2419, 0.9289], ["H", "8f", 0.0852, 0.0929, 0.6088], ["H", "8f", 0.1226, 0.4212, 0.2961], ["H", "8f", 0.1419, 0.3716, 0.6305], ["S", "8f", 0.2212, 0.4064, 0.9592]], "relaxed_in": "r²SCAN+rVV10", "starting_structure": "a measured one from the Crystallography Open Database"}, "ground_state": {"method": "r²SCAN+rVV10", "program": "dft", "energy_above_hull_meV_per_atom": 237}, "notes_on_the_results": {"notes": ["By their coarse meshes of k-points, the list's energies can be several meV off.", "The lowest orders that were compared lie within 1 meV per magnetic atom of each other, so in this method the crystal would order only below about 10 K, if at all, unless other pairs of spins couple more strongly.", "Its volume ends 6% smaller than in the measured structure from which it began. The calculation leaves out thermal and zero-point expansion.", "The magnetic order is undecided, since the lowest states are too close to rank with confidence. One of them has opposed spins and no net moment, and the values are for another.", "This is the lowest state found from ten collinear starts. The list's distances and energies, per Cu, are from rougher runs with fewer k-points, on the structure relaxed from parallel spins. The list leaves out further states, from 0.0 up."]}}